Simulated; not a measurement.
{"formula": "Mg2TaN3", "space_group": "Cmc2_1", "property": "Bader charges", "method": {"name": "r²SCAN, with Bader's analysis of the density", "program": "our DFT code", "known_error": "In our tests on over 100 crystals, our DFT code's and VASP's mean charges of an element differed by 0.01 e in the median, and by about 0.3 e at most, in perchlorates, where our DFT code's match a calculation with all the electrons."}, "notes": ["Sites are numbered by element in the order of the structure's list, and are given only where an element's atoms differ by 0.05 e or more.", "A Bader charge is not an oxidation state: in a salt it's usually smaller, and in an alloy it also counts how the atoms share the space.", "Our own script averages the atoms' charges, and gives any maximum of the density on a bond between two like atoms of a non-metal or metalloid to those atoms.", "The values leave out spin–orbit coupling.", "The remaining notes are on the crystal's structure and ground state.", "The gap in r²SCAN is typically 20 to 30% too narrow, by our tests."], "values": {"mean_charges_e": {"Mg": 1.71, "Ta": 2.46, "N": -1.96}, "charges_of_unlike_sites_e": {"N1": -1.88, "N2": -2.0}, "mean_basin_volumes_Å3": {"Mg": 5.3, "Ta": 11.8, "N": 18.8}}, "structure": {"cell": {"a": 10.123, "b": 5.94, "c": 5.259}, "sites": [["Mg", "8b", 0.1696, 0.1612, 0], ["Ta", "4a", 0, 0.3321, 0.4995], ["N", "4a", 0, 0.3498, 0.876], ["N", "8b", 0.1557, 0.176, 0.3994]], "relaxed_in": "r²SCAN", "starting_structure": "a calculated one from the Materials Project"}, "ground_state": {"method": "r²SCAN", "program": "our DFT code", "energy_above_hull_meV_per_atom": 53, "magnetic_order": "none"}, "notes_on_the_results": {"notes": ["The remaining notes are on the crystal's structure and ground state.", "The crystal lies 53 meV per atom above another structure of this formula, one built by analogy with a form of Mg₂NbN₃, in space group C2/m."]}, "run_times": {"this_property": ["Our DFT code, r²SCAN single point with Bader charges (12 atoms, 240 k-points): 20 s on 4 vCPUs (AMD EPYC)."]}}